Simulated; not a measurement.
{"formula": "Cu2HgSiTeS3", "space_group": "Cm", "property": "refractive index and optical absorption", "method": {"name": "r²SCAN by independent particles, moved to HSE06's gap, without excitons, local fields, phonons or spin–orbit coupling", "program": "dft", "known_error": "In our tests on 54 crystals with direct gaps over 1.2 eV, it missed the refractive index measured below the gap by 3% on average, while Abbe numbers were about a quarter too high, and absorption near the edge was often only half the measured."}, "notes": ["The onsets share the error of HSE06's gap. In our tests on 80 compounds of Cu or Ag, HSE06 missed the measured gap by 0.35 eV on average, and was usually too narrow.", "The remaining notes are on the crystal's structure and ground state.", "The ground state's two gaps alone don't show whether spin–orbit coupling has inverted the bands.", "r²SCAN puts Cu's and Ag's filled d levels too high, so such a compound's gap is typically 0.6 to 1.1 eV too narrow, and can close."], "caution": "Some of these results are doubtful; see the notes after them.", "structure": {"cell": {"a": 8.026, "b": 7.975, "c": 6.559, "beta": 125.86}, "sites": [["Cu", "4b", 0, 0.2242, 0], ["Hg", "2a", 0.4974, 0, 0.4831], ["Si", "2a", 0.9566, 0, 0.454], ["Te", "2a", 0.341, 0, 0.7563], ["S", "2a", 0.8876, 0, 0.7272], ["S", "4b", 0.348, 0.2834, 0.2122]], "relaxed_in": "r²SCAN", "starting_structure": "a calculated one from the Open Quantum Materials Database"}, "values": {"refractive_index_at_long_wavelengths": 2.9, "electronic_permittivity": 8.4, "refractive_index_at_589_nm": 3.17, "refractive_index_at_589_nm_by_polarisation": {"along b": 3.09, "perpendicular to the ab plane": 3.11, "along a": 3.32}, "birefringence_at_long_wavelengths": 0.204, "birefringence_at_589_nm": 0.237, "abbe_number": null, "onset_of_direct_absorption_at_1_per_μm_eV": 1.3, "onset_above_band_gap_eV": 0.09, "onset_of_direct_absorption_at_10_per_μm_eV": 2.33, "direct_absorption_at_589_nm_per_μm": 7.9, "efficiency_of_an_ideal_solar_cell_0.5_μm_thick_by_direct_absorption_percent": 29.7}, "ground_state": {"method": "r²SCAN", "program": "dft", "energy_above_hull_meV_per_atom": 91, "magnetic_order": "none"}, "notes_on_the_results": {"notes": ["Every transition is moved up by 0.69 eV, which makes the least direct gap 1.25 eV, as in HSE06. The band gap in HSE06 is 1.21 eV, and without phonons nothing is absorbed between the two.", "The transition across r²SCAN's least direct gap, at Γ, is allowed: its Kane energy 2|p|²/m is 1.12 eV, as a mean over polarisations.", "Some polarisation reaches 1 per μm at 1.26 eV, and at 1.44 eV all of them do, a spread of 0.19 eV. The first polarisation lies nearly perpendicular to the bc plane and the last at 7° from c, 89° apart.", "Up to 8 eV, the mean ε₂, smoothed, has a peak of 11 at 4.7 eV.", "Light of 589 nm lies above the direct gap, so the index there is the real part of a complex one, which we haven't tested and which can change fast with the wavelength. The mean index rises by 0.1143 from 656 to 486 nm, for an Abbe number of 19.0, which doesn't count, since the crystal absorbs at or near those wavelengths.", "Sunlight (AM1.5G) offers 39.5 mA/cm² above the band gap of 1.21 eV, of which a film 500 nm thick on a mirror, with no reflection at its front, absorbs 35.4. With only the radiative loss of a perfect absorber with that gap, a film's efficiency would be 29.7%. That is as uncertain as the absorption near the edge.", "The shift exceeds the gap that it corrects, so the strength of the absorption near the edge is uncertain. If p, d or f levels of Hg and Te form a band edge, spin–orbit coupling mixes them, which can shrink the spread between polarisations."]}, "run_times": {"this_property": ["HSE06 single point with band energies (8 atoms, 80 k-points, bands at 3 k-points): 28 s on 16 vCPUs (AMD EPYC).", "r²SCAN single point with independent-particle optics, 2 runs (8 atoms, 200 k-points): 32 s (1 k-point for the optics, 12 empty bands) and 10 min (33 empty bands) on 4 vCPUs (AMD EPYC).", "Together these used 50 vCPU-minutes."]}}